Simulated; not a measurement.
{"formula": "Rb2Pb3Br8", "space_group": "C2/m", "property": "spin–orbit splittings at the band edges", "method": {"name": "r²SCAN with spin–orbit coupling", "program": "dft", "known_error": "In our tests on 11 semiconductors with no atom heavier than tellurium, r²SCAN's split-off energies were typically 5% under the measured ones (in Carrier and Wei, arXiv:cond-mat/0403409), while its gaps are usually too narrow, and its spin splittings have had only one test against measurement (Sakano et al., arXiv:1205.3005)."}, "notes": ["The bands, and so the gap, were made self-consistent with spin–orbit coupling, with no atom moved.", "The crystal has an inversion, which with time reversal keeps every level twofold, so no band's spins are split.", "The ground state's gap with the coupling is from another run, whose band edges were sought in another way.", "Coordinates of k are in the reciprocal axes of the conventional cell.", "The remaining notes are on the crystal's structure and ground state.", "Without spin–orbit coupling, the gap in r²SCAN+rVV10 of a halide of Tl or Pb is typically about 10% too narrow.", "With spin–orbit coupling a gap in r²SCAN+rVV10 is usually too narrow, so it needn't be nearer the real one than the gap without."], "values": {"r²SCAN_gap_without_the_coupling_eV": 3.45, "r²SCAN_gap_with_the_coupling_eV": 2.94, "valence_top_at": "near k = (0.01, 0.49, 0)", "conduction_bottom_at": "zone-boundary point k = (1, 0, 0)", "valence_spin_splitting_meV": 0, "valence_spin_splitting_coefficient_α_eV_Å": 0, "conduction_spin_splitting_meV": 0, "conduction_spin_splitting_coefficient_α_eV_Å": 0}, "structure": {"cell": {"a": 16.451, "b": 8.817, "c": 7.657, "beta": 108.3}, "sites": [["Rb", "4i", 0.2642, 0, 0.8314], ["Pb", "2a", 0, 0, 0], ["Pb", "4h", 0, 0.259, 0.5], ["Br", "4i", 0.1108, 0, 0.403], ["Br", "4i", 0.3827, 0, 0.542], ["Br", "8j", 0.1095, 0.236, 0.898]], "relaxed_in": "r²SCAN+rVV10", "starting_structure": "a calculated one from the Open Quantum Materials Database"}, "ground_state": {"method": "r²SCAN+rVV10", "program": "dft", "energy_above_hull_meV_per_atom": 57, "magnetic_order": "none"}, "notes_on_the_results": {"notes": ["Without the coupling, neither edge is a threefold level that lies clear of the other bands, so no split-off energy is given."]}, "run_times": {"this_property": ["r²SCAN single point, 2 runs (13 atoms): 10 s (24 k-points) and 20 s (80 k-points) on 4 vCPUs (Intel Xeon).", "r²SCAN single point with band energies, 2 runs (13 atoms, 24 k-points): 4 s (bands at 26 k-points) and 13 s (bands at 64 k-points) on 16 vCPUs.", "r²SCAN single point with band energies (13 atoms, 24 k-points, bands at 15 k-points): 16 s on 4 vCPUs (Intel Xeon).", "r²SCAN+SOC single point with band energies (13 atoms, 24 k-points, with a search for the band edges over many further k-points): 28 s on 16 vCPUs (Intel Xeon).", "Together these used 15 vCPU-minutes."]}}